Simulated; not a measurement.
{"formula": "Pb3Si2O7", "space_group": "R-3c", "property": "electric field gradients and quadrupole couplings", "method": {"name": "r²SCAN", "program": "dft", "known_error": "In our tests on 74 crystals, 83 quadrupole couplings of various elements lay typically 10% from the measured ones, and within 25% four times in five, though small ones can be far off."}, "notes": ["The gradients are for atoms at rest. Vzz is the tensor's principal value of largest size. A coupling is the size of eQVzz/h, for the isotope's tabulated quadrupole moment Q (Stone, IAEA, INDC(NDS)-0833, 2021). A site's number counts its element's sites in the structure's order.", "Spin–orbit coupling is left out, which can move the gradients at and beside Pb. In our tests it moved some heavy elements' by next to nothing, and Bi's in Bi₂Se₃ by over half.", "We haven't compared a gradient at Pb1, Pb2 and Pb3 with measurement, so the known error doesn't cover it.", "The remaining notes are on the crystal's structure and ground state.", "The gap in r²SCAN is typically 20 to 30% too narrow, by our tests."], "structure": {"cell": {"a": 10.263, "c": 38.479}, "sites": [["Pb", "6a", 0, 0, 0.25], ["Pb", "12c", 0, 0, 0.1588], ["Pb", "36f", 0.0344, 0.2775, 0.4621], ["Si", "36f", 0.0037, 0.4026, 0.5485], ["O", "18e", 0.377, 0, 0.25], ["O", "36f", 0.0414, 0.1992, 0.2068], ["O", "36f", 0.0385, 0.468, 0.0591], ["O", "36f", 0.0359, 0.2645, 0.6502]], "relaxed_in": "r²SCAN", "starting_structure": "a measured one from the Crystallography Open Database"}, "values": {"sites": {"Pb1": {"Vzz_1e21_V_per_m2": -10.9, "asymmetry": 0.0}, "Pb2": {"Vzz_1e21_V_per_m2": 12.5, "asymmetry": 0.0}, "Pb3": {"Vzz_1e21_V_per_m2": -36.4, "asymmetry": 0.43}, "Si": {"Vzz_1e21_V_per_m2": 2.1, "asymmetry": 0.76}, "O1": {"Vzz_1e21_V_per_m2": 7.14, "asymmetry": 0.42, "Vzz_axis": "at 27° to its shortest bond (to Si)", "isotope": "17O", "quadrupole_coupling_size_MHz": 4.42, "highest_NQR_line_MHz": 1.28}, "O2": {"Vzz_1e21_V_per_m2": -3.85, "asymmetry": 0.73, "Vzz_axis": "at 89° to its shortest bond (to Si)", "isotope": "17O", "quadrupole_coupling_size_MHz": 2.38, "highest_NQR_line_MHz": 0.659}, "O3": {"Vzz_1e21_V_per_m2": 5.71, "asymmetry": 0.57, "Vzz_axis": "at right angles to c", "isotope": "17O", "quadrupole_coupling_size_MHz": 3.53, "highest_NQR_line_MHz": 1.0}, "O4": {"Vzz_1e21_V_per_m2": 3.88, "asymmetry": 0.52, "Vzz_axis": "at 21° to its shortest bond (to Si)", "isotope": "17O", "quadrupole_coupling_size_MHz": 2.4, "highest_NQR_line_MHz": 0.687}}}, "ground_state": {"method": "r²SCAN", "program": "dft", "energy_above_hull_meV_per_atom": 0, "magnetic_order": "none"}, "notes_on_the_results": {"notes": ["By Löwdin's projections, O1's p orbital along the axis of Vzz holds 1.59 electrons, and the two across it 1.79 each on average; O3's p orbital along the axis of Vzz holds 1.59 electrons, and the two across it 1.77 each on average; O4's p orbital along the axis of Vzz holds 1.63 electrons, and the two across it 1.75 each on average. These counts move charge from anions to cations, so they compare only between sites with like neighbours, and to about 0.03 electron. In our tests such counts followed large changes of a gradient, but not always those of about 10%."]}, "run_times": {"this_property": ["r²SCAN single point with electric field gradients (72 atoms, 49 k-points): 36 s on 16 vCPUs (Intel Xeon).", "r²SCAN single point (72 atoms, 49 k-points): 40 s on 16 vCPUs (Intel Xeon).", "Together these used 20 vCPU-minutes."]}}